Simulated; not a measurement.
{"series": "The residual resistivity of amorphous W–N–O with W:N about 4:1", "what_changes": "the share of O", "about": "These values are gathered from the members' own records, and the series may have further members that aren't given here. A pair of members is compared in the methods that have both. The methods disagree on it if two put it in opposite orders, each by more than any stated margin, and it's otherwise too close to tell if one is within that margin. Signs are counted likewise. A percentage is null where the mean size is within the margin. Agreement between methods doesn't show that they're right.", "quantities": [{"quantity": "the residual resistivity, in µΩ·cm", "methods_and_checks": ["The Kubo–Greenwood formula on plane-wave DFT in VASP, with our own extrapolation from an added scattering rate η to none, in three glasses of about 140 atoms that a learned potential quenched, with their atoms at rest after relaxations by a learned potential and then PBEsol. The cells' scatter leaves a value unsure by several per cent or more, in all the methods alike, so close members' order is unsure. We haven't tested the size of the glass's cell, or the speed of its quench. This method missed its lab check on glasses. r²SCAN (or PBEsol, for one with moments) was off by a factor of 1.5 on average, where our limit for passing is 1.35, against the measured resistivities of 14 amorphous alloys of transition metals with Si, Al or N. It was too low for 12 of them, and sevenfold too low for the richest in Si. It also put two of Ti with Si in the wrong order, among three pairs that differ only in composition. All were of two elements, only one had N, and none had Cu, Ru, Rh, Ir, B, C, O or two transition metals."], "members": [{"member": "10.0 at.% O", "r²SCAN": 182.0, "PBEsol": 172.0, "LDA": 169.0}, {"member": "25.0 at.% O", "note": "Its elements have begun to part, on the scale of the whole cell, so the value may depend on the cell's size.", "r²SCAN": 282.0, "PBEsol": 259.0, "LDA": 256.0}, {"member": "40.0 at.% O", "note": "Above about 300 µΩ·cm, localisation and the functionals' too small gaps matter, so the true value may be far higher.", "r²SCAN": 443.0, "PBEsol": 407.0, "LDA": 404.0}], "agreement": {"margin": 10.0, "all methods": {"on_each_member's_sign": {"agree": 3, "disagree": 0}, "on_each_pair's_order": {"agree": 3, "disagree": 0}}, "PBEsol against r²SCAN": {"on_each_member's_sign": {"agree": 3, "disagree": 0}, "on_each_pair's_order": {"agree": 3, "disagree": 0}, "mean_difference": -23.0, "mean_absolute_difference_as_percent_of_the_mean_size": 7.6, "mean_absolute_difference_in_changes_between_members_as_percent_of_their_mean_size": 10.0}, "LDA against r²SCAN": {"on_each_member's_sign": {"agree": 3, "disagree": 0}, "on_each_pair's_order": {"agree": 3, "disagree": 0}, "mean_difference": -26.0, "mean_absolute_difference_as_percent_of_the_mean_size": 8.6, "mean_absolute_difference_in_changes_between_members_as_percent_of_their_mean_size": 10.0}}}]}